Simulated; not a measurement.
{"material": "Al0.75Sc0.25N with Hf on 2.08% of the cation sites and C on 2.08% of the anion sites, stress-free", "series": ["Wurtzites with 1 Hf on cation sites and 1 C on anion sites, in a cell of 48 formula units, stress-free: the host changes", "Al0.75Sc0.25N with 1 X on cation sites and 1 C on anion sites, in a cell of 48 formula units, stress-free: the element X changes", "Al0.75Sc0.25N with n Hf on cation sites and n C on anion sites, in a cell of 48 formula units, stress-free: the number n changes"], "method": "Plane-wave PAW DFT in our DFT code, with static nuclei, in a neutral periodic cell of 48 formula units, Al35Sc12HfCN47. Structures were searched with the learned potential PET-MAD, which also proposed the steps, and relaxed on r²SCAN+rVV10's forces at the k-point (¼, ¼, ¼). Values in r²SCAN, PBEsol and LDA are each relaxed again in that functional, on its own lattice, and HSE06's are single points on the r²SCAN+rVV10 structures. Energies, gaps and charges are taken on four k-points that include Γ, after a search for lower electronic states, which also tries spin in the main method, and in the others if the gap is narrow. A gap is between the last filled and the first empty level there, a defect's included. The smooth cutoff is centred at 570 eV, or 510 eV in HSE06. The cell's size and c/a are free, and it keeps its hexagonal or cubic shape. The cations are in one fixed quasi-random arrangement. Coordinations are Hoppe's effective ones, with their weighted bond lengths. PET-MAD tried each compensating vacancy or guest anion on each site in turn, separately in each stress-free phase. The layered structure is the wurtzite's own cell, relaxed with each column's mean buckling held at zero, so it needn't be a minimum. Rock salt and zinc blende have a quasi-random arrangement of their own. Two cells' levels are lined up by the mean electrostatic potential at their N atoms. There is no vibrational, surface or interface energy.", "known_errors": ["The checks against measurements give mean differences, for r²SCAN+rVV10 unless another method is named. Our marks were set beforehand. A value's is in brackets, and changes between compositions or stresses have to be within 50% of their size, with 80% going the right way.", "The lattice constant a, against AlScN and GaScN films: 0.8% off on 13 values (mark 1%); the changes are 31% off; 9 of 9 go the right way. This met our marks.", "The ratio c/a, against AlScN, AlBN, GaScN and ZnMgO films: 0.9% off on 20 values (mark 1.5%); the changes are 33% off; 12 of 12 go the right way. This met our marks.", "The HSE06 gap, against AlScN, AlBN, AlYN and ZnMgO films: 12% off on 13 values (mark 10%); the changes are 39% off; 7 of 8 go the right way. This missed our marks.", "The dopant's share past which rock salt is lower than wurtzite, against where it first appears in films: 33% off on 4 values (mark 25%). This missed our marks. It's 49% against 35 to 40% in AlScN, 37% against 58% in ZnMgO, and 19% against 30% in AlCrN.", "Other dopants weren't checked, nor the effects of vacancies or strain.", "VASP's r²SCAN+rVV10 differs by 1% on 7 energies (of 339 meV per formula unit on average).", "In undoped crystals, on 33 energies (of 350 meV per formula unit on average), the differences from the RPA are 3% for r²SCAN+rVV10, 5% for r²SCAN, 9% for PBEsol, 6% for LDA and 4% for HSE06.", "A doped cell's stress-free phases are searched twice, the second time harder. So a lower form may remain.", "Another quasi-random arrangement of the dopants changed 36 energies between phases by 5% on average, and 27 meV per formula unit at most."], "energy_over_the_wurtzite_phase_meV_per_formula_unit": {"layered hexagonal (held flat)": {"r²SCAN+rVV10": 103.9, "r²SCAN": 114.2, "PBEsol": 67.7, "LDA": 59.9, "HSE06": 101.6, "methods_agree_on_the_sign": "yes"}, "rock salt": {"r²SCAN+rVV10": 152.1, "r²SCAN": 196.8, "PBEsol": 69.5, "LDA": 49.2, "HSE06": 155.6, "methods_agree_on_the_sign": "yes"}, "zinc blende": {"r²SCAN+rVV10": 106.2, "r²SCAN": 105.0, "PBEsol": 99.7, "LDA": 103.2, "HSE06": 110.5, "methods_agree_on_the_sign": "yes"}}, "lowest_of_these": {"r²SCAN+rVV10": "wurtzite", "r²SCAN": "wurtzite", "PBEsol": "wurtzite", "LDA": "wurtzite", "HSE06": "wurtzite"}, "changes": {"from": "AlN with Sc on 25% of the cation sites, stress-free", "the layered hexagonal (held flat) phase's energy over the wurtzite phase's, in meV per formula unit": {"r²SCAN+rVV10": -7.7, "r²SCAN": -8.1, "PBEsol": -7.1, "LDA": -6.5, "HSE06": -8.1, "methods_agree_on_the_sign": "yes"}, "the rock salt phase's energy over the wurtzite phase's, in meV per formula unit": {"r²SCAN+rVV10": -5.6, "r²SCAN": -5.6, "PBEsol": -5.0, "LDA": -4.2, "HSE06": -4.7, "methods_agree_on_the_sign": "yes"}, "the zinc blende phase's energy over the wurtzite phase's, in meV per formula unit": {"r²SCAN+rVV10": 6.4, "r²SCAN": 6.1, "PBEsol": 6.3, "LDA": 6.7, "HSE06": 6.8, "methods_agree_on_the_sign": "yes"}, "the wurtzite phase's gap, in eV": {"r²SCAN+rVV10": -0.8, "r²SCAN": -0.82, "PBEsol": -0.71, "LDA": -0.72, "HSE06": -0.89, "methods_agree_on_the_sign": "yes"}, "the wurtzite phase's last filled and first empty levels, in eV": {"HSE06": [0.7, -0.19]}}, "phases": {"wurtzite": {"search": "PET-MAD relaxed 91 starts, of which 91 kept this phase, and r²SCAN+rVV10 refined 17.", "r²SCAN+rVV10": {"a_A": 3.237, "c_A": 4.991, "c_over_a": 1.542, "mean_u": 0.3932, "least_and_most_buckling_of_a_column_A": [0.33, 0.62], "volume_per_cation_site_A3": 22.65, "by_element": {"Al": {"coordination": 4.0, "bond_A": 1.906, "bader_charge_e": 2.49}, "Sc": {"coordination": 4.0, "bond_A": 2.076, "bader_charge_e": 1.89}, "Hf": {"coordination": 4.0, "bond_A": 2.051, "bader_charge_e": 2.2}, "N": {"coordination": 3.8, "bond_A": 1.936, "bader_charge_e": -2.33}, "C": {"coordination": 3.9, "bond_A": 1.984, "bader_charge_e": -2.75}}}, "r²SCAN": {"a_A": 3.24, "c_A": 5.005}, "PBEsol": {"a_A": 3.244, "c_A": 4.978}, "LDA": {"a_A": 3.22, "c_A": 4.929}, "gap_eV": {"r²SCAN+rVV10": 3.13, "r²SCAN": 3.15, "PBEsol": 2.72, "LDA": 2.68, "HSE06": 3.92}, "lowest_sites_found": [{"what": "C", "bonded_sites": ["Al", "Al", "Al", "Hf"], "nearest_dopant_A": 1.9}]}, "layered hexagonal (held flat)": {"r²SCAN+rVV10": {"a_A": 3.404, "c_A": 4.273, "c_over_a": 1.255, "mean_u": 0.5, "least_and_most_buckling_of_a_column_A": [0.0, 0.0], "volume_per_cation_site_A3": 21.44, "by_element": {"Al": {"coordination": 4.6, "bond_A": 1.972, "bader_charge_e": 2.51}, "Sc": {"coordination": 4.9, "bond_A": 2.105, "bader_charge_e": 1.88}, "Hf": {"coordination": 4.7, "bond_A": 2.089, "bader_charge_e": 2.29}, "N": {"coordination": 4.6, "bond_A": 2.001, "bader_charge_e": -2.34}, "C": {"coordination": 4.9, "bond_A": 2.017, "bader_charge_e": -2.91}}}, "r²SCAN": {"a_A": 3.409, "c_A": 4.28}, "PBEsol": {"a_A": 3.411, "c_A": 4.263}, "LDA": {"a_A": 3.386, "c_A": 4.222}, "gap_eV": {"r²SCAN+rVV10": 2.05, "r²SCAN": 2.07, "PBEsol": 1.65, "LDA": 1.59, "HSE06": 2.88}, "last_filled_and_first_empty_levels'_shifts_from_the_wurtzite_phase_eV": {"HSE06": [0.73, -0.3]}}, "rock salt": {"search": "PET-MAD relaxed 91 starts, of which 91 kept this phase, and r²SCAN+rVV10 refined 12.", "r²SCAN+rVV10": {"a_A": 4.189, "volume_per_cation_site_A3": 18.37, "by_element": {"Al": {"coordination": 5.8, "bond_A": 2.06, "bader_charge_e": 2.53}, "Sc": {"coordination": 5.9, "bond_A": 2.159, "bader_charge_e": 1.89}, "Hf": {"coordination": 5.9, "bond_A": 2.146, "bader_charge_e": 2.33}, "N": {"coordination": 5.8, "bond_A": 2.082, "bader_charge_e": -2.36}, "C": {"coordination": 5.8, "bond_A": 2.104, "bader_charge_e": -2.61}}}, "r²SCAN": {"a_A": 4.194}, "PBEsol": {"a_A": 4.189}, "LDA": {"a_A": 4.154}, "gap_eV": {"r²SCAN+rVV10": 1.76, "r²SCAN": 1.79, "PBEsol": 1.28, "LDA": 1.21, "HSE06": 2.53}, "last_filled_and_first_empty_levels'_shifts_from_the_wurtzite_phase_eV": {"HSE06": [0.57, -0.82]}, "lowest_sites_found": [{"what": "C", "bonded_sites": ["Al", "Al", "Al", "Hf", "Sc", "Sc"], "nearest_dopant_A": 2.1}]}, "zinc blende": {"search": "PET-MAD relaxed 91 starts, of which 91 kept this phase, and r²SCAN+rVV10 refined 16.", "r²SCAN+rVV10": {"a_A": 4.506, "volume_per_cation_site_A3": 22.88, "by_element": {"Al": {"coordination": 4.0, "bond_A": 1.912, "bader_charge_e": 2.48}, "Sc": {"coordination": 4.0, "bond_A": 2.067, "bader_charge_e": 1.86}, "Hf": {"coordination": 4.0, "bond_A": 2.044, "bader_charge_e": 2.14}, "N": {"coordination": 3.9, "bond_A": 1.94, "bader_charge_e": -2.31}, "C": {"coordination": 4.0, "bond_A": 1.993, "bader_charge_e": -2.67}}}, "r²SCAN": {"a_A": 4.513}, "PBEsol": {"a_A": 4.51}, "LDA": {"a_A": 4.473}, "gap_eV": {"r²SCAN+rVV10": 2.62, "r²SCAN": 2.65, "PBEsol": 2.23, "LDA": 2.22, "HSE06": 3.27}, "last_filled_and_first_empty_levels'_shifts_from_the_wurtzite_phase_eV": {"HSE06": [0.01, -0.64]}, "lowest_sites_found": [{"what": "C", "bonded_sites": ["Al", "Al", "Al", "Hf"], "nearest_dopant_A": 2.0}]}}, "r²SCAN+rVV10_structure_of_the_wurtzite_phase": {"cell_A": [[9.712, 0.0, 0.0], [0.0, 11.215, 0.0], [0.0, 0.0, 9.981]], "fractional_positions": {"Al": "0.9984 0.0052 0.0018; 0.1615 0.2506 0.0024; 0.9987 0.1630 0.2525; 0.1629 0.4065 0.2499; 0.9934 0.0013 0.5029; 0.1535 0.2509 0.5023; 0.9943 0.1683 0.7529; 0.1581 0.4136 0.7536; 0.9990 0.4947 0.9926; 0.1593 0.9239 0.2580; 0.9943 0.4937 0.5078; 0.1590 0.7550 0.5110; 0.9906 0.6630 0.7438; 0.1593 0.9229 0.7486; 0.3312 0.1732 0.2632; 0.5031 0.4105 0.2592; 0.5093 0.2493 0.5003; 0.3327 0.4955 0.0072; 0.5029 0.7482 0.9969; 0.5075 0.9219 0.2585; 0.5114 0.7523 0.5069; 0.5051 0.9135 0.7473; 0.8358 0.2475 0.0006; 0.6686 0.1619 0.2587; 0.6739 0.9989 0.5061; 0.8335 0.2478 0.5053; 0.6754 0.1646 0.7483; 0.8356 0.4145 0.7542; 0.6661 0.5017 0.9984; 0.8349 0.7507 0.9938; 0.8344 0.9239 0.2555; 0.6769 0.5021 0.5061; 0.8325 0.7518 0.5061; 0.6763 0.6702 0.7544; 0.8398 0.9164 0.7496", "Sc": "0.1597 0.7530 0.9776; 0.3316 0.0009 0.0062; 0.5033 0.2541 0.0017; 0.3344 0.9959 0.4851; 0.3287 0.1658 0.7359; 0.5045 0.4185 0.7390; 0.3348 0.6740 0.2448; 0.3243 0.4969 0.4848; 0.3357 0.6670 0.7398; 0.6728 0.9957 0.9927; 0.8332 0.4092 0.2455; 0.6657 0.6709 0.2442", "Hf": "0.0021 0.6689 0.2464", "N": "0.9991 0.0028 0.1942; 0.1639 0.2443 0.1952; 0.9952 0.1635 0.4432; 0.1444 0.4062 0.4371; 0.9972 0.0058 0.6925; 0.1461 0.2552 0.6909; 0.9984 0.1690 0.9447; 0.1665 0.4149 0.9460; 0.0126 0.4945 0.1817; 0.1655 0.7688 0.1884; 0.1476 0.9141 0.4461; 0.9975 0.4963 0.7011; 0.1508 0.7574 0.7092; 0.9835 0.6548 0.9395; 0.1550 0.9313 0.9365; 0.3335 0.0050 0.2270; 0.5018 0.2458 0.2134; 0.3304 0.1837 0.4567; 0.5172 0.4139 0.4523; 0.3338 0.9837 0.6955; 0.5161 0.2413 0.6902; 0.3231 0.1747 0.9449; 0.4996 0.4293 0.9466; 0.3326 0.4846 0.2072; 0.5004 0.7689 0.1854; 0.3355 0.6857 0.4624; 0.5211 0.9111 0.4464; 0.3161 0.4905 0.6894; 0.5196 0.7526 0.6951; 0.3428 0.6580 0.9569; 0.4984 0.9053 0.9351; 0.6681 0.0020 0.2029; 0.8324 0.2330 0.1910; 0.6712 0.1627 0.4492; 0.8318 0.4111 0.4540; 0.6726 0.9988 0.6999; 0.8340 0.2505 0.6956; 0.6792 0.1710 0.9362; 0.8314 0.4131 0.9496; 0.6544 0.4939 0.1880; 0.8365 0.7665 0.1846; 0.6689 0.6654 0.4518; 0.8334 0.9173 0.4468; 0.6853 0.5095 0.6967; 0.8333 0.7544 0.6975; 0.6699 0.6676 0.9493; 0.8510 0.9104 0.9383", "C": "0.9990 0.6622 0.4544"}}, "run_times": ["one phase's search with PET-MAD, and its r²SCAN+rVV10 relaxations in our DFT code, 6 runs (96 atoms): 377 to 1,136 s each on 8 vCPUs (AMD EPYC 9755, Intel Xeon).", "one route's r²SCAN+rVV10 relaxations and elastic bands in our DFT code, with starts and steps from PET-MAD (96 atoms): 719 s on 8 vCPUs (AMD EPYC 9755).", "r²SCAN+rVV10 single points in our DFT code, with a search for lower electronic states and Bader charges (96 atoms): 904 s on 8 vCPUs (AMD EPYC 9755).", "the phases, bands and saddle relaxed again in r²SCAN, in our DFT code, with steps from PET-MAD (96 atoms): 576 s on 8 vCPUs (AMD EPYC 9755).", "r²SCAN single points in our DFT code, with a search for lower electronic states (96 atoms): 383 s on 8 vCPUs (AMD EPYC 9755).", "the phases, bands and saddle relaxed again in PBEsol, in our DFT code, with steps from PET-MAD (96 atoms): 399 s on 8 vCPUs (AMD EPYC 9755).", "PBEsol single points in our DFT code, with a search for lower electronic states (96 atoms): 75 s on 8 vCPUs (AMD EPYC 9755).", "the phases, bands and saddle relaxed again in LDA, in our DFT code, with steps from PET-MAD (96 atoms): 425 s on 8 vCPUs (AMD EPYC 9755).", "LDA single points in our DFT code, with a search for lower electronic states (96 atoms): 66 s on 8 vCPUs (AMD EPYC 9755).", "HSE06 single points in our DFT code, with a search for lower electronic states (96 atoms): 38 s on one H100."]}